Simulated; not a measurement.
{"formula": "MgZnSnF6", "space_group": "P312", "property": "phonon spectrum", "method": {"name": "harmonic phonons by finite displacements in r²SCAN", "program": "Our DFT code for the forces and phonopy 4.13 for the interpolation, with our own scripts for the force constants and sums", "known_error": "In our tests of r²SCAN, 11 of 136 crystals with a measured structure had an imaginary mode, and in 7 crystals whose lowest mode was at 20i to 73i cm⁻¹, VASP's lay within 9 cm⁻¹ of it."}, "notes": ["The force constants are from frozen waves at 4 distinct wavevectors, on a superlattice that is at least 10 Å across.", "The LO–TO splitting is from Born charges and ε∞ found by perturbation theory in our DFT code with r²SCAN.", "The optical frequencies at Γ are without the shift of the longitudinal modes.", "The zone's boundary is listed only where a wave doubles the cell.", "The dispersion's lines are in the reciprocal axes of the conventional cell, and run from Γ up to the wave that doubles the primitive cell. A point with * is interpolated, which is least sure for the lowest branches, and can make a real mode imaginary. At ζ = 0 the longitudinal modes have their shift for that direction.", "A negative frequency is an imaginary one.", "The values leave out spin–orbit coupling.", "The remaining notes are on the crystal's structure and ground state.", "The gap of a halide in r²SCAN is typically 25 to 35% too narrow, by our tests."], "caution": "Some of these results are doubtful; see the notes after them.", "structure": {"cell": {"a": 5.294, "c": 5.104}, "sites": [["Mg", "1a", 0, 0, 0], ["Zn", "1c", "1/3", "2/3", 0], ["Sn", "1f", "2/3", "1/3", 0.5], ["F", "6l", 0.0284, 0.3273, 0.2137]], "relaxed_in": "r²SCAN", "starting_structure": "a calculated one from the Alexandria database"}, "values": {"has_imaginary_modes": true, "most_imaginary_frequency_cm-1": -19, "most_imaginary_at": "L", "highest_frequency_cm-1": 515, "optical_frequencies_at_gamma_cm-1": [87, 87, 88, 126, 132, 132, 138, 167, 167, 202, 202, 208, 274, 274, 291, 291, 330, 364, 364, 399, 401, 436, 436, 442], "highest_longitudinal_frequency_at_gamma_cm-1": 515, "frequencies_at_zone_boundary_cm-1": {"L": [-19, 64, 71, 81, 84, 90, 103, 130, 145, 158, 161, 172, 200, 211, 267, 275, 289, 290, 331, 338, 348, 378, 394, 414, 419, 455, 461], "M": [25, 52, 76, 86, 90, 96, 114, 142, 159, 160, 183, 192, 205, 237, 245, 269, 278, 295, 329, 330, 348, 363, 396, 417, 427, 437, 503], "A": [77, 77, 81, 81, 95, 111, 111, 137, 150, 158, 198, 198, 241, 255, 255, 273, 273, 297, 297, 341, 341, 368, 395, 420, 420, 435, 509]}, "dispersion_cm-1": {"(ζ, 0, 0)": {"ζ = 0": [0, 0, 0, 87, 88, 126, 129, 132, 138, 143, 167, 170, 202, 208, 258, 274, 278, 291, 292, 330, 364, 399, 401, 405, 436, 442, 515], "ζ = 1/4*": [13, 45, 77, 85, 89, 108, 112, 123, 138, 161, 190, 194, 200, 212, 244, 275, 278, 298, 303, 326, 359, 392, 396, 408, 431, 440, 509], "ζ = 1/2": [25, 52, 76, 86, 90, 96, 114, 142, 159, 160, 183, 192, 205, 237, 245, 269, 278, 295, 329, 330, 348, 363, 396, 417, 427, 437, 503]}, "(ζ, ζ, 0)": {"ζ = 0": [0, 0, 0, 87, 88, 126, 129, 132, 138, 143, 167, 170, 202, 208, 258, 274, 278, 291, 292, 330, 364, 399, 401, 405, 436, 442, 515], "ζ = 1/3*": [66, 70, 71, 79, 83, 100, 103, 158, 161, 177, 177, 204, 210, 232, 241, 277, 282, 292, 309, 321, 350, 358, 395, 407, 425, 477, 480], "ζ = 1/2": [25, 52, 76, 86, 90, 96, 114, 142, 159, 160, 183, 192, 205, 237, 245, 269, 278, 295, 329, 330, 348, 363, 396, 417, 427, 437, 503]}, "(0, 0, ζ)": {"ζ = 0": [0, 0, 0, 87, 87, 93, 132, 132, 137, 167, 167, 202, 202, 208, 224, 274, 274, 291, 291, 364, 364, 366, 399, 436, 436, 442, 509], "ζ = 1/4*": [42, 44, 64, 94, 96, 115, 120, 124, 141, 183, 185, 192, 211, 227, 237, 270, 273, 284, 300, 354, 361, 367, 397, 424, 432, 439, 509], "ζ = 1/2": [77, 77, 81, 81, 95, 111, 111, 137, 150, 158, 198, 198, 241, 255, 255, 273, 273, 297, 297, 341, 341, 368, 395, 420, 420, 435, 509]}}, "density_of_states": {"bin_width_cm-1": 40, "percent_of_modes": [2, 10, 14, 10, 10, 7, 8, 9, 8, 7, 9, 4, 3], "percent_imaginary": "<0.1"}, "mean_frequency_cm-1": null, "zero_point_energy_meV_per_atom": null, "vibrational_entropy_J_per_K_mol_atoms": null, "isochoric_heat_capacity_J_per_K_mol_atoms": null}, "ground_state": {"method": "r²SCAN", "program": "our DFT code", "energy_above_hull_meV_per_atom": 58, "magnetic_order": "none"}, "notes_on_the_results": {"notes": ["There are imaginary modes at 1 of the 4 wavevectors that were calculated. The lowest calculated mode is 19i cm⁻¹ at L. It has 47% of its kinetic energy on F, 24% on Sn and 20% on Zn, and moves the atoms mostly perpendicular to c. F moves furthest. So the crystal would probably distort at 0 K, unless zero-point motion prevents it. Heat can make such a structure stable, which harmonic phonons can't show.", "The sums over the modes don't count as values, since they need every mode to be real. With every imaginary mode taken as a real one of the same size, the sums over the zone give a mean frequency of 238 cm⁻¹, a zero-point energy of 44.4 meV per atom, and at 298 K an entropy of 28.0 and a heat capacity of 21.9 J/(K·mol of atoms)."]}, "run_times": {"this_property": ["Our DFT code, r²SCAN single point, 47 runs: from 9 s (9 atoms, 96 k-points) to 22 s (18 atoms, 48 k-points) on 4 vCPUs (AMD EPYC), summing to 14 min.", "Our DFT code, r²SCAN DFPT permittivity and Born charges with their ground state (9 atoms, 81 k-points, further k-points of its own for the field's response): 25 s on 4 vCPUs (AMD EPYC).", "phonopy, phonon spectrum and thermal properties from given force constants (9 atoms): 3 s on 4 vCPUs (AMD EPYC).", "phonopy, phonon density of states from given force constants (9 atoms): 2 s on 4 vCPUs (AMD EPYC).", "phonopy, phonon dispersion from given force constants (9 atoms): 2 s on 4 vCPUs (AMD EPYC).", "Together these used 57 vCPU-minutes."]}}